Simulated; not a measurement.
{"formula": "PtBi4", "space_group": "I4_1/a", "property": "orbital make-up of the electronic states", "method": {"name": "r²SCAN+rVV10, with Löwdin's projections of the states", "program": "our DFT code", "known_error": "In our tests on 61 crystals, our DFT code and VASP agreed within 0.05 eV on a centre and 1 point on a share nine times in ten, but another choice of orbitals often changes a share by 10 to 60% of itself, and typically moves a centre by 0.1 eV, or by 0.3 for an early metal's d and 0.7 for a metal's p."}, "notes": ["Our DFT code projects the states on free atoms' orbitals, made orthogonal by Löwdin's method, and our own script averages over energy, so counts and shares are approximate.", "A shell's centre is the mean energy of the middle 80% of its filled states, over all its element's atoms, and its marks are the means around their 10% and 90% points. Its count includes its share of the bonds, so a formally empty shell has one too.", "Energies are from the Fermi level, and states are counted down to −12 eV, or −17 for Bi 6s and Bi 6p. A shell may have gaps between its marks, so its centre is a mean and needn't be a level. Weight in a distant band can pull a mark far out, and the centre too.", "Densities of states are of both spins, and are converged to about 5%, except beside narrow peaks and in dips. Those at the Fermi level are averaged over about 0.1 eV, so beside a steep edge they take in its tail.", "The rest of the states lies in shells that aren't named, such as most elements' outer s, or in no orbital, as between the atoms. Most metals' empty p shells aren't projected on, so their neighbours' counts and shares take in part of that weight.", "These states are calculated without spin–orbit coupling, which would split Bi 6p and Pt 5d."], "values": {"filled_shells": {"Pt 5d": {"electrons_per_atom": 9.0, "centre_eV": -3.62, "lower_mark_eV": -4.9, "upper_mark_eV": -1.9}, "Bi 6s": {"electrons_per_atom": 1.9, "centre_eV": -10.94, "lower_mark_eV": -12.8, "upper_mark_eV": -5.1}, "Bi 6p": {"electrons_per_atom": 3.0, "centre_eV": -3.13, "lower_mark_eV": -7.2, "upper_mark_eV": -0.7}}, "states_at_the_fermi_level_per_eV_per_atom": 0.46, "mean_states_per_eV_per_atom_in_ranges_from_the_fermi_level": {"−1.5 to 0 eV": 0.52, "−0.3 to 0 eV": 0.45, "0 to 0.3 eV": 0.43, "0 to 1.5 eV": 0.47}, "shares_at_the_fermi_level_percent": {"Bi 6p": 77, "Pt 5d": 11, "Bi 6s": 6, "the rest": 7}, "states_at_the_fermi_level_per_eV_per_atom_of_its_element": {"Pt 5d": 0.24, "Bi 6s": 0.032, "Bi 6p": 0.45}}, "structure": {"origin_choice": 2, "cell": {"a": 6.554, "c": 13.37}, "sites": [["Pt", "4a", 0, 0.25, 0.125], ["Bi", "16f", 0.1895, -0.0005, 0.2794]], "relaxed_in": "r²SCAN+rVV10", "starting_structure": "a calculated one from the Alexandria database"}, "ground_state": {"method": "r²SCAN+rVV10", "program": "our DFT code", "energy_above_hull_meV_per_atom": 116, "magnetic_order": "none"}, "notes_on_the_results": {"notes": ["Within 1.5 eV of the Fermi level the density of states, per eV and atom and averaged over about 0.1 eV, is highest (0.78) at the upper end of that range. Within 1.5 eV of the Fermi level it is lowest (0.41) at +0.70 eV.", "The remaining notes are on the crystal's structure and ground state.", "Spin–orbit coupling takes the ground state's density of states at the Fermi level from 0.46 to 0.32 per eV per atom."]}, "run_times": {"this_property": ["Our DFT code, r²SCAN+rVV10 single point with density of states (10 atoms, 6×6×6 k-mesh, 11×11×11 k-mesh for the density of states): 36 s on 16 vCPUs (AMD EPYC)."]}}